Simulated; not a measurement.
{"material": "In(101) on Sn-ended CaSnO₃(010) (orthorhombic perovskite structure)", "family": "metal films on ceramics with which they would react", "design": {"metal": "In(101)", "substrate": "CaSnO3(010):Sn"}, "interface": "In(101) on Sn-ended CaSnO₃(010) (orthorhombic perovskite structure)", "metal_structure": "body-centred tetragonal", "model": "A clean film on a clean face, at 0 K. It is strained to a common cell with at least six of its atoms to a layer, and never to a smaller one or a multiple of that, even where the two lattices match, so it usually meets the face at many different sites. The work of adhesion is the work to part them, or twice the metal's surface energy if that is less. The contact angle follows from it by the Young–Dupré equation.", "method": "r²SCAN+rVV10 with PAW at 450 eV, in the DFT code. The learned potential PET-MAD searched for the face's reconstruction and the film's placing, and DFT relaxed the lowest that it found, with the ceramic's lower half held and the film's outer layers rigid. There is no dipole correction. Each material's crystal and surface energy, and an insulator's band edges, were calculated once beforehand, and aren't among this design's timed runs.", "check_against_measurements": {"summary": "This method failed its check. On 45 pairs that would react, changes in the work of adhesion were 1.3 J/m² from those of liquid drops, mostly read at second hand, where 0.45 was allowed and predicting none gives 0.94. Under half of the large changes had the right sign. The drops' works were divided by 0.78, for temperature. A real drop lies on the products of its reaction, while this film lies on the unreacted crystal. The angle was not scored, and the height and any barrier are unchecked.", "properties": {}}, "warnings": ["This face's ending names its highest atoms, or an ionic crystal's highest cation, which needn't make up its whole outer plane."], "caution": "Some of these results are doubtful; see the notes after them.", "work_of_adhesion_J_per_m2": 1.03, "work_to_part_J_per_m2": 1.19, "work_to_part_before_sides_relax_J_per_m2": 1.59, "work_to_part_by_PET_MAD_J_per_m2": 0.86, "given_back_as_sides_relax_J_per_m2": {"film": 0.14, "ceramic": 0.25}, "contact_angle_degrees": 0, "metal_surface_energy_J_per_m2": 0.52, "ceramic_surface_energy_mean_of_both_faces_J_per_m2": 1.57, "first_layer_above_highest_ceramic_atom_angstrom": 2.17, "first_layer_to_nearest_ceramic_atom": {"In–Ca": {"least_angstrom": 4.14, "mean_angstrom": 4.89, "film_atoms": 10, "film_atoms_near_the_least": 2, "near_means_within_angstrom": 0.35}, "In–O": {"least_angstrom": 2.21, "mean_angstrom": 2.79, "film_atoms": 10, "film_atoms_near_the_least": 6, "near_means_within_angstrom": 0.35}, "In–Sn": {"least_angstrom": 3.03, "mean_angstrom": 3.28, "film_atoms": 10, "film_atoms_near_the_least": 5, "near_means_within_angstrom": 0.35}}, "in_the_top_angstrom_of_a_cell_of_the_bare_face": "4 O and 2 Sn", "area_angstrom2": 93.5, "film_principal_strains": [0.0162, -0.0312], "angle_as_laid_between_film_shortest_in_plane_bond_and_face_shortest_repeat_degrees": 59.8, "k_mesh": [5, 2, 1], "electron_barrier_with_HSE06_edges_eV": 1.07, "ceramic_HSE06_gap_on_its_mesh_eV": 4.28, "barrier_range_over_the_middle_atoms_eV": 0.15, "barrier_definition": "The bulk's HSE06 conduction edge, lined up on the electrostatic potential at the slab's middle atoms, less the slab's r²SCAN+rVV10 Fermi level. The range is the span of those atoms' line-ups. That span is between single sites of a thin, relaxed slab, and isn't the mean's error. In 173 test designs the innermost atoms alone moved the mean by at most about 0.25 eV.", "bulk_HSE06_and_r2SCAN_edges_seconds_on_16_CPUs": 194, "crystals": ["CaSnO₃ is indexed in Pnma, with a = 5.670 Å, b = 7.870 Å, c = 5.498 Å, as DFT relaxed it. It started from the Crystallography Open Database's entry 9015404, which PET-MAD relaxed first."], "structure_relaxed_by_PET_MAD": {"cell_angstrom": [[0.0, 5.67, 0.0], [-16.493, 0.0, 0.0], [0.0, 0.0, 35.928]], "elements": ["Ca", "Ca", "Ca", "Ca", "Ca", "Ca", "O", "O", "O", "O", "O", "O", "O", "O", "O", "O", "O", "O", "Sn", "Sn", "Sn", "Sn", "Sn", "Sn", "O", "O", "O", "O", "O", "O", "Ca", "Ca", "Ca", "Ca", "Ca", "Ca", "O", "O", "O", "O", "O", "O", "O", "O", "O", "O", "O", "O", "Sn", "Sn", "Sn", "Sn", "Sn", "Sn", "O", "O", "O", "O", "O", "O", "Ca", "Ca", "Ca", "Ca", "Ca", "Ca", "O", "O", "O", "O", "O", "O", "O", "O", "O", "O", "O", "O", "Sn", "Sn", "Sn", "Sn", "Sn", "Sn", "O", "O", "O", "O", "O", "O", "Ca", "Ca", "Ca", "Ca", "Ca", "Ca", "O", "O", "O", "O", "O", "O", "O", "O", "O", "O", "O", "O", "Sn", "Sn", "Sn", "Sn", "Sn", "Sn", "O", "O", "O", "O", "O", "O", "In", "In", "In", "In", "In", "In", "In", "In", "In", "In", "In", "In", "In", "In", "In", "In", "In", "In", "In", "In", "In", "In", "In", "In", "In", "In", "In", "In", "In", "In", "In", "In", "In", "In", "In", "In", "In", "In", "In", "In"], "positions_angstrom": [[-8.124, 0.36, 5.681], [-2.626, 0.36, 5.681], [-13.621, 0.36, 5.681], [-11.123, 3.195, 5.681], [-5.625, 3.195, 5.681], [-0.128, 3.195, 5.681], [-7.772, 2.606, 5.5], [-2.274, 2.606, 5.5], [-13.269, 2.606, 5.5], [-5.977, 5.441, 5.5], [-0.48, 5.441, 5.5], [-11.475, 5.441, 5.5], [-9.282, 4.588, 7.066], [-3.784, 4.588, 7.066], [-14.78, 4.588, 7.066], [-9.965, 1.754, 7.066], [-4.467, 1.754, 7.066], [-15.462, 1.754, 7.066], [-8.265, 2.85, 7.451], [-2.768, 2.85, 7.451], [-13.763, 2.85, 7.451], [-10.981, 0.015, 7.451], [-5.483, 0.015, 7.451], [-16.478, 0.015, 7.451], [-7.2, 1.109, 7.883], [-1.702, 1.109, 7.883], [-12.697, 1.109, 7.883], [-6.549, 3.944, 7.883], [-1.052, 3.944, 7.883], [-12.047, 3.944, 7.883], [-8.173, 5.36, 9.44], [-2.675, 5.36, 9.44], [-13.67, 5.36, 9.44], [-5.574, 2.525, 9.439], [-0.076, 2.525, 9.439], [-11.071, 2.525, 9.439], [-8.814, 3.057, 9.436], [-3.317, 3.057, 9.436], [-14.312, 3.057, 9.436], [-10.43, 0.222, 9.436], [-4.932, 0.222, 9.436], [-15.927, 0.222, 9.436], [-6.579, 3.97, 10.986], [-1.081, 3.97, 10.986], [-12.076, 3.97, 10.986], [-7.166, 1.135, 10.986], [-1.669, 1.135, 10.986], [-12.664, 1.135, 10.986], [-10.994, 5.67, 11.4], [-5.497, 5.67, 11.4], [-16.492, 5.67, 11.4], [-8.248, 2.834, 11.4], [-2.751, 2.834, 11.4], [-13.746, 2.834, 11.4], [-9.912, 1.697, 11.836], [-4.414, 1.697, 11.836], [-15.409, 1.697, 11.836], [-9.33, 4.532, 11.836], [-3.832, 4.532, 11.836], [-14.828, 4.532, 11.836], [-8.344, 0.301, 13.371], [-2.805, 0.303, 13.345], [-13.808, 0.298, 13.376], [-10.931, 3.132, 13.373], [-5.444, 3.138, 13.342], [-16.399, 3.135, 13.368], [-7.696, 2.622, 13.395], [-2.17, 2.627, 13.377], [-13.191, 2.626, 13.4], [-6.078, 5.461, 13.378], [-0.552, 5.455, 13.394], [-11.545, 5.459, 13.402], [-9.319, 4.56, 14.994], [-3.816, 4.563, 14.932], [-14.817, 4.547, 14.972], [-9.922, 1.711, 14.972], [-4.432, 1.727, 14.929], [-15.419, 1.721, 14.985], [-8.257, 2.844, 15.362], [-2.755, 2.845, 15.327], [-13.738, 2.842, 15.385], [-11.004, 0.006, 15.387], [-5.493, 0.011, 15.329], [0.01, 0.008, 15.361], [-7.135, 1.166, 15.817], [-1.654, 1.172, 15.773], [-12.661, 1.146, 15.819], [-6.593, 4.008, 15.778], [-1.11, 3.998, 15.812], [-12.08, 3.981, 15.821], [-8.181, 5.384, 17.342], [-2.612, 5.368, 17.236], [-13.667, 5.379, 17.373], [-5.632, 2.536, 17.239], [-0.07, 2.542, 17.336], [-11.075, 2.543, 17.37], [-8.786, 3.023, 17.382], [-3.414, 3.083, 17.32], [-14.32, 3.055, 17.394], [-10.427, 0.218, 17.398], [-4.833, 0.253, 17.321], [-15.953, 0.19, 17.38], [-6.578, 4.045, 18.781], [-1.215, 4.015, 18.83], [-12.138, 4.028, 18.852], [-7.03, 1.181, 18.849], [-1.665, 1.205, 18.78], [-12.602, 1.202, 18.857], [-11.005, 5.643, 19.361], [-5.415, 5.628, 19.222], [-16.56, 5.653, 19.327], [-8.174, 2.825, 19.328], [-2.823, 2.788, 19.222], [-13.74, 2.813, 19.357], [-9.926, 1.792, 19.794], [-4.387, 1.626, 19.913], [-15.576, 1.831, 19.709], [-9.156, 4.663, 19.71], [-3.857, 4.461, 19.906], [-14.785, 4.641, 19.79], [-4.498, 1.66, 22.166], [-3.693, 4.494, 22.144], [-7.324, 2.618, 22.322], [-8.199, 5.436, 21.539], [-10.363, 2.3, 21.892], [-11.43, 5.094, 22.279], [-13.337, 2.304, 22.334], [-14.406, 5.172, 21.905], [-16.553, 2.558, 21.55], [-0.918, 5.393, 22.274], [-4.673, 4.677, 25.093], [-6.236, 1.834, 25.097], [-7.885, 4.72, 24.844], [-9.473, 1.879, 24.963], [-11.111, 4.688, 25.144], [-12.824, 1.784, 25.168], [-14.549, 4.578, 25.058], [-16.147, 1.743, 24.746], [-17.831, 4.569, 25.119], [-2.919, 1.807, 24.969], [-2.988, 5.648, 27.729], [-4.638, 2.813, 27.729], [-6.287, 5.648, 27.729], [-7.936, 2.813, 27.729], [-9.585, 5.648, 27.729], [-11.235, 2.813, 27.729], [-12.884, 5.648, 27.729], [-14.533, 2.813, 27.729], [-16.182, 5.648, 27.729], [-17.832, 2.813, 27.729], [-4.798, 0.831, 30.428], [-6.447, 3.666, 30.428], [-8.096, 0.831, 30.428], [-9.746, 3.666, 30.428], [-11.395, 0.831, 30.428], [-13.044, 3.666, 30.428], [-14.693, 0.831, 30.428], [-16.343, 3.666, 30.428], [-17.992, 0.831, 30.428], [-3.148, 3.666, 30.428]]}, "structure_relaxed_by_DFT": {"cell_angstrom": [[0.0, 5.67, 0.0], [-16.493, 0.0, 0.0], [0.0, 0.0, 35.928]], "elements": ["Ca", "Ca", "Ca", "Ca", "Ca", "Ca", "O", "O", "O", "O", "O", "O", "O", "O", "O", "O", "O", "O", "Sn", "Sn", "Sn", "Sn", "Sn", "Sn", "O", "O", "O", "O", "O", "O", "Ca", "Ca", "Ca", "Ca", "Ca", "Ca", "O", "O", "O", "O", "O", "O", "O", "O", "O", "O", "O", "O", "Sn", "Sn", "Sn", "Sn", "Sn", "Sn", "O", "O", "O", "O", "O", "O", "Ca", "Ca", "Ca", "Ca", "Ca", "Ca", "O", "O", "O", "O", "O", "O", "O", "O", "O", "O", "O", "O", "Sn", "Sn", "Sn", "Sn", "Sn", "Sn", "O", "O", "O", "O", "O", "O", "Ca", "Ca", "Ca", "Ca", "Ca", "Ca", "O", "O", "O", "O", "O", "O", "O", "O", "O", "O", "O", "O", "Sn", "Sn", "Sn", "Sn", "Sn", "Sn", "O", "O", "O", "O", "O", "O", "In", "In", "In", "In", "In", "In", "In", "In", "In", "In", "In", "In", "In", "In", "In", "In", "In", "In", "In", "In", "In", "In", "In", "In", "In", "In", "In", "In", "In", "In", "In", "In", "In", "In", "In", "In", "In", "In", "In", "In"], "positions_angstrom": [[-8.124, 0.36, 5.681], [-2.626, 0.36, 5.681], [-13.621, 0.36, 5.681], [-11.123, 3.195, 5.681], [-5.625, 3.195, 5.681], [-0.128, 3.195, 5.681], [-7.772, 2.606, 5.5], [-2.274, 2.606, 5.5], [-13.269, 2.606, 5.5], [-5.977, 5.441, 5.5], [-0.48, 5.441, 5.5], [-11.475, 5.441, 5.5], [-9.282, 4.588, 7.066], [-3.784, 4.588, 7.066], [-14.78, 4.588, 7.066], [-9.965, 1.754, 7.066], [-4.467, 1.754, 7.066], [-15.462, 1.754, 7.066], [-8.265, 2.85, 7.451], [-2.768, 2.85, 7.451], [-13.763, 2.85, 7.451], [-10.981, 0.015, 7.451], [-5.483, 0.015, 7.451], [-16.478, 0.015, 7.451], [-7.2, 1.109, 7.883], [-1.702, 1.109, 7.883], [-12.697, 1.109, 7.883], [-6.549, 3.944, 7.883], [-1.052, 3.944, 7.883], [-12.047, 3.944, 7.883], [-8.173, 5.36, 9.44], [-2.675, 5.36, 9.44], [-13.67, 5.36, 9.44], [-5.574, 2.525, 9.439], [-0.076, 2.525, 9.439], [-11.071, 2.525, 9.439], [-8.814, 3.057, 9.436], [-3.317, 3.057, 9.436], [-14.312, 3.057, 9.436], [-10.43, 0.222, 9.436], [-4.932, 0.222, 9.436], [-15.927, 0.222, 9.436], [-6.579, 3.97, 10.986], [-1.081, 3.97, 10.986], [-12.076, 3.97, 10.986], [-7.166, 1.135, 10.986], [-1.669, 1.135, 10.986], [-12.664, 1.135, 10.986], [-10.994, 5.67, 11.4], [-5.497, 5.67, 11.4], [-16.492, 5.67, 11.4], [-8.248, 2.834, 11.4], [-2.751, 2.834, 11.4], [-13.746, 2.834, 11.4], [-9.912, 1.697, 11.836], [-4.414, 1.697, 11.836], [-15.409, 1.697, 11.836], [-9.33, 4.532, 11.836], [-3.832, 4.532, 11.836], [-14.828, 4.532, 11.836], [-8.331, 0.306, 13.369], [-2.811, 0.307, 13.355], [-13.809, 0.305, 13.374], [-10.927, 3.14, 13.376], [-5.433, 3.143, 13.355], [-16.405, 3.141, 13.37], [-7.684, 2.616, 13.375], [-2.171, 2.62, 13.365], [-13.181, 2.619, 13.38], [-6.073, 5.455, 13.367], [-0.56, 5.451, 13.374], [-11.554, 5.455, 13.381], [-9.323, 4.543, 14.939], [-3.822, 4.542, 14.903], [-14.824, 4.531, 14.92], [-9.91, 1.696, 14.924], [-4.42, 1.706, 14.904], [-15.41, 1.708, 14.938], [-8.253, 2.837, 15.34], [-2.752, 2.835, 15.322], [-13.738, 2.838, 15.359], [-10.995, 0.003, 15.361], [-5.489, 0.0, 15.325], [0.013, 0.002, 15.338], [-7.143, 1.148, 15.775], [-1.66, 1.147, 15.738], [-12.663, 1.134, 15.775], [-6.582, 3.983, 15.744], [-1.097, 3.983, 15.77], [-12.069, 3.969, 15.773], [-8.174, 5.37, 17.312], [-2.63, 5.354, 17.24], [-13.65, 5.37, 17.349], [-5.609, 2.519, 17.242], [-0.061, 2.536, 17.305], [-11.079, 2.534, 17.345], [-8.808, 3.033, 17.324], [-3.383, 3.071, 17.291], [-14.313, 3.056, 17.342], [-10.417, 0.22, 17.347], [-4.856, 0.235, 17.298], [-15.92, 0.199, 17.321], [-6.586, 4.032, 18.727], [-1.172, 4.016, 18.781], [-12.132, 4.036, 18.794], [-7.059, 1.179, 18.788], [-1.643, 1.199, 18.711], [-12.593, 1.206, 18.795], [-10.992, 5.645, 19.318], [-5.446, 5.624, 19.222], [-16.541, 5.659, 19.265], [-8.184, 2.821, 19.266], [-2.782, 2.786, 19.208], [-13.738, 2.812, 19.313], [-9.929, 1.795, 19.732], [-4.4, 1.66, 19.807], [-15.57, 1.835, 19.65], [-9.153, 4.665, 19.648], [-3.818, 4.492, 19.797], [-14.783, 4.64, 19.717], [-4.46, 1.689, 22.055], [-3.73, 4.526, 22.035], [-7.272, 2.594, 22.274], [-8.103, 5.407, 21.455], [-10.288, 2.263, 21.86], [-11.444, 5.089, 22.258], [-13.299, 2.258, 22.271], [-14.448, 5.099, 21.852], [-16.607, 2.572, 21.474], [-0.947, 5.444, 22.251], [-4.689, 4.67, 25.029], [-6.249, 1.797, 25.056], [-7.904, 4.679, 24.828], [-9.482, 1.837, 24.939], [-11.124, 4.624, 25.132], [-12.855, 1.749, 25.121], [-14.63, 4.621, 25.019], [-16.161, 1.771, 24.698], [-17.898, 4.57, 25.092], [-2.974, 1.825, 24.922], [-2.992, 5.661, 27.751], [-4.642, 2.826, 27.751], [-6.291, 5.661, 27.751], [-7.94, 2.826, 27.751], [-9.59, 5.661, 27.751], [-11.239, 2.826, 27.751], [-12.888, 5.661, 27.751], [-14.537, 2.826, 27.751], [-16.187, 5.661, 27.751], [-17.836, 2.826, 27.751], [-4.802, 0.844, 30.45], [-6.451, 3.679, 30.45], [-8.101, 0.844, 30.45], [-9.75, 3.679, 30.45], [-11.399, 0.844, 30.45], [-13.048, 3.679, 30.45], [-14.698, 0.844, 30.45], [-16.347, 3.679, 30.45], [-17.996, 0.844, 30.45], [-3.153, 3.679, 30.45]]}, "work_of_adhesion_is_capped": "The calculated work to part is larger than the metal's own work of cohesion, so the work of adhesion is the latter. The work to part is the interface's, and a margin of under about 0.1 J/m² doesn't settle which would break first.", "notes_on_the_results": {"warnings": ["The first layer's atoms have moved sideways against one another by 0.7 Å in rms, so that layer has turned or rearranged under the rest of the film, and the results are for that structure. In PET-MAD this placing takes 0.86 J/m² to part, against a median of 0.84 for all 16.", "By PET-MAD's energies of known phases, these two would react, by 0.03 eV an atom. This is their contact before any new phase has grown."]}, "run_times": ["search of a film's placings with PET-MAD (160 atoms): 96 s on 16 vCPUs (Intel Xeon).", "r²SCAN+rVV10 relaxation of a slab, 5 runs (40 to 160 atoms): 32 to 1,087 s each on 16 vCPUs (Intel Xeon).", "r²SCAN+rVV10 levels of a slab (160 atoms): 363 s on 16 vCPUs (Intel Xeon)."]}